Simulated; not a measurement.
{"formula": "NbNi4B2", "space_group": "Cmmm", "property": "orbital make-up of the electronic states", "method": {"name": "r²SCAN, with Löwdin's projections of the states", "program": "our DFT code", "known_error": "In our tests on 61 crystals, our DFT code and VASP agreed within 0.05 eV on a centre and 1 point on a share nine times in ten, but another choice of orbitals often changes a share by 10 to 60% of itself, and typically moves a centre by 0.1 eV, or by 0.3 for an early metal's d and 0.7 for a metal's p."}, "notes": ["Our DFT code projects the states on free atoms' orbitals, made orthogonal by Löwdin's method, and our own script averages over energy, so counts and shares are approximate.", "A shell's centre is the mean energy of the middle 80% of its filled states, over all its element's atoms, and its marks are the means around their 10% and 90% points. Its count includes its share of the bonds, so a formally empty shell has one too.", "Energies are from the Fermi level, and states are counted down to −12 eV, or −17 for Nb 4d and B 2p. A shell may have gaps between its marks, so its centre is a mean and needn't be a level. Weight in a distant band can pull a mark far out, and the centre too.", "Densities of states are of both spins, and are converged to about 5%, except beside narrow peaks and in dips. Those at the Fermi level are averaged over about 0.1 eV, so beside a steep edge they take in its tail.", "The rest of the states lies in shells that aren't named, such as most elements' outer s, or in no orbital, as between the atoms. Most metals' empty p shells aren't projected on, so their neighbours' counts and shares take in part of that weight."], "caution": "The crystal's structure or ground state is in some doubt; see the notes after the results.", "structure": {"cell": {"a": 3.362, "b": 12.216, "c": 3.358}, "sites": [["Nb", "2a", 0, 0, 0], ["Ni", "4i", 0, 0.3261, 0], ["Ni", "4j", 0, 0.1737, 0.5], ["B", "4j", 0, 0.4281, 0.5]], "relaxed_in": "r²SCAN", "starting_structure": "a calculated one from the Alexandria database"}, "values": {"filled_shells": {"Nb 4d": {"electrons_per_atom": 4.1, "centre_eV": -3.45, "lower_mark_eV": -7.7, "upper_mark_eV": -0.4}, "Ni 3d": {"electrons_per_atom": 8.8, "centre_eV": -2.38, "lower_mark_eV": -4.5, "upper_mark_eV": -0.7}, "B 2p": {"electrons_per_atom": 2.7, "centre_eV": -4.58, "lower_mark_eV": -7.7, "upper_mark_eV": -1.5}}, "states_at_the_fermi_level_per_eV_per_atom": 0.73, "mean_states_per_eV_per_atom_in_ranges_from_the_fermi_level": {"−1.5 to 0 eV": 1.1, "−0.3 to 0 eV": 0.81, "0 to 0.3 eV": 0.61, "0 to 1.5 eV": 0.5}, "shares_at_the_fermi_level_percent": {"Ni 3d": 69, "Nb 4d": 18, "B 2p": 7, "the rest": 6}, "states_at_the_fermi_level_per_eV_per_atom_of_its_element": {"Nb 4d": 0.92, "Ni 3d": 0.88, "B 2p": 0.19}}, "ground_state": {"method": "r²SCAN", "program": "our DFT code", "energy_above_hull_meV_per_atom": 59, "magnetic_order": "ferromagnetic", "kind_of_order_is_decided_in_this_method": false}, "notes_on_the_results": {"notes": ["Within 1.5 eV of the Fermi level the density of states, per eV and atom and averaged over about 0.1 eV, is highest (1.41) at the lower end of that range. Within 1.5 eV of the Fermi level it is lowest (0.44) at +1.10 eV.", "The remaining notes are on the crystal's structure and ground state.", "The magnetic order is undecided, since the lowest states are too close to rank with confidence. DFT often gives a metal weak moments that the real one lacks, so this one's may not be real."]}, "run_times": {"this_property": ["Our DFT code, r²SCAN single point with density of states, 2 runs (7 atoms, 20×20×20 k-mesh for the density of states, spin-polarised): 1.9 min (11×11×11 k-mesh) and 2.4 min (4,624 k-points) on 16 vCPUs."]}}